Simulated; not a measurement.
{"formula": "BaAg2F6", "space_group": "P-31m", "property": "band gap", "method": {"name": "HSE06, without phonons or spin–orbit coupling", "program": "dft", "known_error": "We have no test on such magnets, and in our tests on 44 magnetic insulators of 3d metals HSE06 missed the measured gap by 0.7 eV on average."}, "notes": ["The least direct gap is taken within one spin.", "HSE06's band edges were sought on its k-mesh, at points where the ground state's bands lie at or near their edges, and where its own levels pointed to a narrower gap. So a place that symmetry doesn't fix is usually taken from those bands, and is only rough.", "Coordinates of k are in the reciprocal axes of the conventional cell.", "The remaining notes are on the crystal's structure and ground state.", "Without a U, r²SCAN can turn an insulating oxide or halide with moments into a metal.", "r²SCAN can give a metal moments that are too large, or that the real one lacks, and can choose the wrong order."], "caution": "Some of these results are doubtful; see the notes after them.", "structure": {"cell": {"a": 5.988, "c": 5.165}, "sites": [["Ag", "2c", "1/3", "2/3", 0], ["Ba", "1b", 0, 0, 0.5], ["F", "6k", 0.362, 0, 0.2133]], "relaxed_in": "r²SCAN", "starting_structure": "a calculated one from the Alexandria database"}, "values": {"band_gap_eV": 1.25, "gap_type": "indirect, but nearly direct", "valence_top_at": "near k = (0.44, −0.22, 0.06)", "conduction_bottom_at": "near k = (0.52, −0.22, 0.27)", "least_direct_gap_eV": 1.26, "least_direct_gap_at": "near k = (0.49, −0.24, 0.22)", "sizes_of_the_largest_moments_within_atomic_spheres_μB": {"Ag": 0.66, "F": 0.17}}, "ground_state": {"method": "r²SCAN", "program": "dft", "energy_above_hull_meV_per_atom": 109, "band_gap_eV": 0.0, "magnetic_order": "ferromagnetic", "kind_of_order_is_decided_in_this_method": false}, "notes_on_the_results": {"notes": ["At their nearest, the two edges' k-points lie 0.28 Å⁻¹ apart.", "Both edges belong to the minority spin.", "HSE06's state is the lower of two that were found with the d or f orbitals filled differently, by 30 meV per atom.", "The structure was relaxed as a metal's, since r²SCAN leaves it no gap.", "The remaining notes are on the crystal's structure and ground state.", "The magnetic order is undecided, since the lowest states are too close to rank with confidence.", "The Ag ions lie on a symmetry axis and, by a rough count from the net moment, may have their d level partly filled, and no run started from a Jahn–Teller distortion that alternates from ion to ion. So r²SCAN could have missed a gap that needs such a distortion, or an order of the orbitals or charges."]}, "run_times": {"this_property": ["HSE06 single point with band energies, 5 runs (9 atoms, 96 k-points, spin-polarised): from 55 s (bands at 5 k-points) to 3.0 min (bands at 19 k-points) on 16 vCPUs (Intel Xeon), summing to 11 min.", "PBEsol+U single point (9 atoms, 3×3×3 k-mesh, spin-polarised): 9 s on 4 vCPUs (Intel Xeon).", "PBEsol+U search for the lowest filling of the orbitals (9 atoms, 3×3×3 k-mesh, spin-polarised, light settings): 2.5 min on 4 vCPUs (Intel Xeon).", "PBEsol+U single point, 6 runs (9 atoms, 3×3×3 k-mesh, spin-polarised): 9 to 51 s each on 4 vCPUs (Intel Xeon), summing to 2.3 min.", "Together these used 3.2 vCPU-hours."]}}